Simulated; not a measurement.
{"formula": "NaGeCl3", "space_group": "P2_1/c", "property": "orbital make-up of the electronic states", "method": {"name": "r²SCAN+rVV10, with Löwdin's projections of the states", "program": "our DFT code", "known_error": "In our tests on 61 crystals, our DFT code and VASP agreed within 0.05 eV on a centre and 1 point on a share nine times in ten, but another choice of orbitals often changes a share by 10 to 60% of itself, and typically moves a centre by 0.1 eV, or by 0.3 for an early metal's d and 0.7 for a metal's p."}, "notes": ["Our DFT code projects the states on free atoms' orbitals, made orthogonal by Löwdin's method, and our own script averages over energy, so counts and shares are approximate.", "A shell's centre is the mean energy of the middle 80% of its filled states, over all its element's atoms, and its marks are the means around their 10% and 90% points. Its count includes its share of the bonds, so a formally empty shell has one too.", "Energies are from the valence-band top, and states are counted down to −17 eV. A shell may have gaps between its marks, so its centre is a mean and needn't be a level. Weight in a distant band can pull a mark far out, and the centre too.", "The shares of the highest filled and the lowest empty state are means over any states that are degenerate with them. Those within 0.3 eV can differ, since a flatter band nearby can outweigh that state.", "The rest of the states lies in shells that aren't named, such as most elements' outer s, or in no orbital, as between the atoms. Most metals' empty p shells aren't projected on, so their neighbours' counts and shares take in part of that weight.", "The remaining notes are on the crystal's structure and ground state.", "The gap of a halide in r²SCAN+rVV10 is typically 25 to 35% too narrow, by our tests."], "values": {"filled_shells": {"Ge 4s": {"electrons_per_atom": 1.9, "centre_eV": -5.48, "lower_mark_eV": -10.4, "upper_mark_eV": -0.4}, "Ge 4p": {"electrons_per_atom": 1.6, "centre_eV": null, "lower_mark_eV": null, "upper_mark_eV": -0.7}, "Cl 3p": {"electrons_per_atom": 5.5, "centre_eV": -2.48, "lower_mark_eV": -4.3, "upper_mark_eV": -1.3}}, "shares_within_0.3_eV_of_the_valence_band_top_percent": {"Cl 3p": 55, "Ge 4s": 29, "Ge 4p": 14, "the rest": 2}, "shares_within_0.3_eV_of_the_conduction_band_bottom_percent": {"Ge 4p": 70, "Cl 3p": 15, "Ge 4s": 1, "the rest": 14}, "shares_of_the_highest_filled_state_percent": {"Cl 3p": 56, "Ge 4s": 29, "Ge 4p": 14, "the rest": 1}, "shares_of_the_lowest_empty_state_percent": {"Ge 4p": 71, "Cl 3p": 14, "Ge 4s": 1, "the rest": 14}}, "structure": {"cell": {"a": 8.008, "b": 5.548, "c": 12.704, "beta": 105.01}, "sites": [["Na", "4e", 0.0994, 0.0629, 0.162], ["Ge", "4e", 0.3826, -0.0281, 0.8455], ["Cl", "4e", 0.1256, 0.5604, 0.1983], ["Cl", "4e", 0.2225, -0.0343, 0.9799], ["Cl", "4e", 0.3887, 0.1062, 0.334]], "relaxed_in": "r²SCAN+rVV10", "starting_structure": "a calculated one from the Alexandria database"}, "ground_state": {"method": "r²SCAN+rVV10", "program": "our DFT code", "energy_above_hull_meV_per_atom": 28, "magnetic_order": "none"}, "notes_on_the_results": {"notes": ["Part of Ge 4p lies far down, among the s bands, which pull its lower mark down to −14.8 eV, and can pull its centre too, which comes out at −4.61 eV, so neither is given as a value."]}, "run_times": {"this_property": ["Our DFT code, r²SCAN+rVV10 single point with density of states (20 atoms, 60 k-points, 350-point k-mesh for the density of states): 83 s on 16 vCPUs (Intel Xeon)."]}}